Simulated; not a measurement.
{"material": "amorphous Sn₅₆In₂₄Si₁₂W₈ oxide", "nominal_atomic_percent": {"In": 8.11, "O": 66.22, "Si": 4.05, "Sn": 18.92, "W": 2.7}, "how_its_cells_were_made": "The learned potential PET-MAD-S 1.6 cooled 6 melts of about 100 atoms (starting temperature 3200 to 3800 K) at 69 to 83 K/ps, with its pressure corrected to DFT's, to 45% of their starting temperature, and then to 300 K in a few ps. VASP, in r²SCAN+rVV10 without spin, then relaxed each glass's atoms and volume at 0 K. Springs kept the hot anions from pairing. So fast a quench leaves more disorder than a real glass has, and the composition may really crystallise or unmix.", "cell": "Number 3 of 6. One cell's values scatter about the glass's.", "atoms_in_the_cell": {"In": 8, "O": 64, "Si": 4, "Sn": 19, "W": 2}, "structure": {"method": "A learned potential's quench, last relaxed in r²SCAN+rVV10 by our DFT code.", "cubic_cell_side_angstrom": 10.782, "positions_angstrom": {"In": [[3.34, 8.79, 3.42], [2.79, 9.21, 7.23], [3.31, 4.15, 3.9], [2.41, 0.91, 4.79], [8.48, 10.19, 4.04], [9.49, 2.19, 1.61], [2.42, 1.96, 9.29], [6.23, 4.52, 5.32]], "O": [[6.92, 1.29, 9.29], [6.25, 4.52, 10.29], [1.05, 8.1, 2.98], [9.25, 10.63, 8.03], [7.6, 6.99, 7.32], [6.1, 2.27, 1.39], [10.02, 7.9, 7.16], [8.76, 8.19, 3.04], [7.59, 3.23, 4.4], [6.97, 9.09, 9.19], [3.57, 0.07, 8.62], [4.58, 2.47, 9.22], [9.76, 2.53, 7.67], [2.46, 7.08, 7.78], [10.47, 6.54, 4.6], [10.74, 5.54, 7.78], [9.26, 0.46, 10.7], [5.34, 8.26, 3.6], [2.17, 10.7, 0.01], [2.3, 2.46, 3.21], [10.51, 10.36, 3.84], [7.0, 5.64, 2.27], [9.05, 4.18, 2.24], [10.75, 9.54, 1.28], [1.15, 2.09, 6.03], [9.75, 8.54, 9.87], [8.94, 3.16, 10.56], [1.91, 3.73, 8.56], [8.22, 1.11, 2.73], [5.01, 2.97, 4.27], [6.4, 0.11, 4.19], [1.2, 9.14, 8.7], [4.67, 5.76, 4.47], [2.47, 4.75, 5.79], [3.56, 5.49, 10.42], [1.12, 6.87, 10.62], [4.88, 10.61, 0.21], [5.21, 5.1, 7.06], [7.88, 5.96, 4.89], [3.81, 10.16, 5.02], [5.32, 6.92, 8.81], [7.65, 9.18, 5.81], [5.71, 10.62, 7.17], [4.56, 8.15, 6.54], [8.25, 5.98, 9.68], [10.13, 4.21, 5.63], [1.76, 5.64, 3.18], [5.78, 7.27, 0.65], [9.44, 6.44, 1.25], [3.93, 1.82, 6.58], [1.4, 10.28, 6.12], [4.2, 4.68, 1.94], [0.61, 1.53, 1.39], [3.07, 2.38, 0.58], [7.92, 4.48, 7.07], [3.52, 8.61, 9.97], [7.46, 9.52, 1.27], [2.39, 7.44, 5.0], [9.21, 0.99, 5.55], [3.47, 7.28, 1.74], [6.59, 2.39, 6.85], [1.23, 4.02, 1.21], [2.14, 10.39, 2.91], [0.58, 1.03, 8.89]], "Si": [[3.56, 10.24, 10.16], [0.66, 9.7, 2.76], [1.17, 6.88, 4.07], [1.8, 2.57, 1.64]], "Sn": [[8.89, 1.69, 9.2], [8.3, 8.84, 7.77], [5.24, 6.49, 2.59], [6.78, 5.51, 8.42], [8.66, 2.83, 6.0], [8.85, 6.11, 3.2], [8.14, 4.89, 0.53], [0.27, 10.22, 10.13], [3.68, 6.32, 6.37], [6.46, 1.91, 3.32], [9.04, 8.37, 1.0], [6.82, 10.5, 10.53], [0.95, 3.94, 6.89], [9.26, 6.07, 6.41], [10.73, 0.63, 6.86], [0.56, 7.24, 8.73], [2.07, 5.78, 1.14], [4.84, 3.38, 0.36], [5.69, 9.45, 5.42]], "W": [[4.44, 7.08, 10.3], [5.26, 1.5, 7.66]]}}, "density": {"method": "The volume that VASP's r²SCAN+rVV10 gave after the learned potential's quench.", "known_error": "It was 4% from the measured density (root mean square) in 45 oxide glasses and dense films.", "g_per_cm3": 6.2}, "thermal_conductivity": {"method": "Calculated by the harmonic theory of Allen and Feldman, in r²SCAN+rVV10 without spin, by our plane-wave PAW DFT code. That relaxed the cell's atoms again at its volume, to 0.003 eV/Å, and found its force constants by perturbation theory, at 500 eV and Γ. They were interpolated to 4×4×4 wavevectors, with the long-ranged forces of the Born charges. A mode's diffusivity sums its couplings to the others by the heat flux, and we gave that sum's delta function a Gaussian's standard deviation of 1.2 meV, which is four spacings of the lower half of the modes. The modes have Bose–Einstein statistics, and the structure is frozen at every temperature. Anharmonicity, the long free paths of sound waves, any electrons' heat and a film's interfaces are left out.", "known_error": "It usually reads low, and it failed its check on films. For about 55 bulk oxide glasses at room temperature, it gave a median 0.8 of the measured value, and 0.65 to 1.1 for eight in ten. About a quarter of those were measured as diffusivities, which we multiplied by our own heat capacities. For 19 oxide and nitride films the median was 0.8 too, but that range was 0.5 to 1.6, and it predicted the changes between one laboratory's films no better than assuming none. In–Zn and In–Ga–Zn oxides read 0.45 to 0.75, and no oxide of Hf or Zr could be checked. Other temperatures are nearly unchecked, and the cold values can be much lower still, as Si₃N₄'s was at 100 K.", "at_300_k_w_per_m_k": 0.682, "along_x_y_and_z_at_300_k_w_per_m_k": [0.688, 0.693, 0.665], "by_temperature_w_per_m_k": {"100 K": 0.382, "150 K": 0.503, "200 K": 0.585, "250 K": 0.642, "300 K": 0.682, "400 K": 0.731, "500 K": 0.759, "600 K": 0.775}}, "dielectric_response": {"method": "Perturbation theory in r²SCAN+rVV10 by our DFT code, on a shifted 2×2×2 mesh, with the ions' part from the harmonic modes at Γ. One soft mode can dominate that part in a cell.", "known_error": "These weren't themselves checked against measurements. In 356 oxide cells both constants were a median 2% above those of a method in VASP, whose static constant erred by about 25% against measured oxides. That one was 1.6 to 1.8 times too high for five of nine films with much La or Zr, and only 0.4 to 0.6 of the four highest measured constants, those of Nb₂O₅, SrTa₂O₆, LaLuO₃ and a bismuth borate.", "electronic_dielectric_constant": 4.03, "static_dielectric_constant": 13.5, "mean_born_charges_e": {"In": 3.36, "O": -2.0, "Si": 3.47, "Sn": 4.08, "W": 4.98}}, "run_times": ["r²SCAN+rVV10 relaxation, perturbation theory with a field and Allen–Feldman sums in our DFT code (97 atoms): 716 s on 16 vCPUs (AMD EPYC)."]}